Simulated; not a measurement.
{"formula": "Ru2VIn", "space_group": "P4/mmm", "property": "plasma frequency and Fermi velocity", "method": {"name": "r²SCAN", "program": "The DFT code and BoltzTraP2 26.3.1", "known_error": "In our tests on 28 metals, its plasma frequencies missed the measured ones by 13% in the median and were mostly too high, most of all in the magnets Fe and FeSn, at 1.7 and 2.6 times the measured."}, "notes": ["BoltzTraP2 interpolated the bands from 726 irreducible k-points. The sums over the Fermi surface are at 300 K, without spin–orbit coupling. The plasma frequency is Drude's, unscreened. All electrons are taken to have one mean free path λ, which isn't calculated. Correlations that make electrons heavier are left out."], "values": {"plasma_frequency_eV": 3.08, "rms_fermi_velocity_1e5_m_per_s": 3.31, "resistivity_times_mean_free_path_1e-16_ohm_m2": 21.1, "lowest_plasma_frequency_eV": 2.06, "highest_plasma_frequency_eV": 3.48, "resistivity_times_mean_free_path_along_best_axis_1e-16_ohm_m2": 16.2, "resistivity_times_mean_free_path_along_worst_axis_1e-16_ohm_m2": 53.3}, "structure": {"cell": {"a": 3.056, "c": 6.37}, "sites": [["Ru", "2g", 0, 0, 0.2211], ["V", "1c", 0.5, 0.5, 0], ["In", "1d", 0.5, 0.5, 0.5]], "relaxed_in": "r²SCAN", "starting_structure": "a calculated one from the Open Quantum Materials Database"}, "ground_state": {"method": "r²SCAN", "program": "dft", "energy_above_hull_meV_per_atom": 0, "magnetic_order": "none"}, "notes_on_the_results": {"notes": ["The plasma frequency is 3.48 eV in the ab plane and 2.06 along c, with a root mean square of 3.08. On their own k-mesh, these sums have 0.49 states per eV and atom at the Fermi level.", "The resistivity times λ is 16.2 × 10⁻¹⁶ Ω m² in the ab plane and 53.3 along c, with a harmonic mean of 21.1."]}, "run_times": {"this_property": ["r²SCAN single point with band energies, 5 runs (4 atoms, 726 k-points): from 12 s (bands at 126 k-points) to 27 s (bands at 726 k-points) on 4 vCPUs (AMD EPYC), summing to 85 s.", "BoltzTraP2, band interpolation and Boltzmann transport, 3 runs (4 atoms, 6 bands): from 7 s (126 irreducible k-points) to 10 s (726 irreducible k-points) on 4 vCPUs (Intel Xeon), summing to 24 s.", "Together these used 7.3 vCPU-minutes."]}}